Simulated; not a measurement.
{"formula": "ZrSnF6", "space_group": "Fm-3m", "property": "Mössbauer parameters", "of": {"nucleus": "119Sn"}, "method": {"name": "r²SCAN", "program": "dft", "known_error": "In our tests its isomer shifts missed 27 measured ones by 0.12 mm/s on average, and its splittings were typically a quarter off, and too large for tin(II)."}, "notes": ["The parameters are for atoms at rest. Velocities are for the γ ray of 23.87 keV.", "The isomer shift is against CaSnO₃ or SnO₂, from the density at the nucleus by a straight line that is fitted to the measured shifts of 27 sites. How well it ranks similar crystals hasn't been tested.", "The values leave out spin–orbit coupling.", "The remaining notes are on the crystal's structure and ground state.", "The gap of a halide in r²SCAN is typically 25 to 35% too narrow, by our tests."], "caution": "The crystal's structure or ground state is in some doubt; see the notes after the results.", "structure": {"cell": {"a": 8.829}, "sites": [["Zr", "4a", 0, 0, 0], ["Sn", "4b", 0.5, 0.5, 0.5], ["F", "24e", 0.2285, 0, 0]], "relaxed_in": "r²SCAN", "starting_structure": "a calculated one from the Open Quantum Materials Database"}, "values": {"sites": {"Sn": {"isomer_shift_mm_per_s": 4.71, "quadrupole_splitting_mm_per_s": 0}}}, "ground_state": {"method": "r²SCAN", "program": "dft", "energy_above_hull_meV_per_atom": 82, "magnetic_order": "none"}, "notes_on_the_results": {"notes": ["By Löwdin's projections, Sn's valence shell holds 1.94 s and 0.78 p electrons. These counts move charge from anions to cations, so they compare only between sites with like neighbours, and to about 0.03 electron. In a few test crystals an s electron was worth about +3.6 mm/s of shift, and a p electron −0.4.", "The remaining notes are on the crystal's structure and ground state.", "The crystal lies 82 meV per atom above another structure of this formula, a measured one (COD 1567866) in space group P2/c."]}, "run_times": {"this_property": ["r²SCAN single point with electric field gradients (8 atoms, 6×6×6 k-mesh): 6 s on 4 vCPUs (AMD EPYC).", "r²SCAN single point (8 atoms, 6×6×6 k-mesh): 7 s on 4 vCPUs (AMD EPYC).", "Together these used 52 vCPU-seconds."]}}